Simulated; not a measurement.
{"formula": "Na3InPu3Se8", "space_group": "R-3m", "property": "electric field gradients and quadrupole couplings", "method": {"name": "r²SCAN+rVV10", "program": "dft", "known_error": "In our tests on 74 crystals, none a known magnet or with a U, 83 quadrupole couplings lay typically 10% from the measured ones, but small ones can be far off, and in four salts with nearly degenerate d orbitals Fe's Mössbauer splittings were mostly 1.6 to 3 times too large."}, "notes": ["The gradients are for atoms at rest. Vzz is the tensor's principal value of largest size. A coupling is the size of eQVzz/h, for the isotope's tabulated quadrupole moment Q (Stone, IAEA, INDC(NDS)-0833, 2021). A site's number counts its element's sites in the structure's order.", "Spin–orbit coupling is left out, which can move the gradients at and beside In and Pu. In our tests it moved some heavy elements' by next to nothing, and Bi's in Bi₂Se₃ by over half.", "The gradients are those of the magnetic state, whose order, uneven filling of the orbitals or slight distortion can give a site a gradient or an asymmetry that the structure's symmetry forbids. Where it makes a site's atoms differ, the largest is given. An NQR line leaves out the hyperfine field of that order, which would split it.", "The remaining notes are on the crystal's structure and ground state.", "A partly filled 5f shell has several states in r²SCAN, and a calculation can end in one that is up to 0.1 eV per atom above the lowest, with another gap and another ranking of the magnetic orders.", "r²SCAN+rVV10 can give a metal moments that are too large, or that the real one lacks, and can choose the wrong order."], "caution": "Some of these results are doubtful; see the notes after them.", "values": {"sites": {"Na": {"Vzz_1e21_V_per_m2": -0.12, "asymmetry": 0.31, "isotope": "23Na", "quadrupole_coupling_size_MHz": 0.3, "highest_NQR_line_MHz": 0.152}, "In": {"Vzz_1e21_V_per_m2": -0.68, "asymmetry": 0.0, "Vzz_axis": "along c", "isotope": "115In", "quadrupole_coupling_size_MHz": 12.7, "highest_NQR_line_MHz": 2.11}, "Pu": {"Vzz_1e21_V_per_m2": null}, "Se1": {"Vzz_1e21_V_per_m2": -1.38, "asymmetry": 0.0}, "Se2": {"Vzz_1e21_V_per_m2": 9.26, "asymmetry": 0.03}}}, "structure": {"cell": {"a": 8.28, "c": 20.521}, "sites": [["Na", "9d", 0.5, 0, 0.5], ["In", "3a", 0, 0, 0], ["Pu", "9e", 0.5, 0, 0], ["Se", "6c", 0, 0, 0.2541], ["Se", "18h", 0.1619, 0.8381, 0.0759]], "relaxed_in": "r²SCAN+rVV10", "starting_structure": "a calculated one from the Alexandria database"}, "ground_state": {"method": "r²SCAN+rVV10", "program": "dft", "energy_above_hull_meV_per_atom": 38, "magnetic_order": "ferromagnetic", "kind_of_order_is_decided_in_this_method": false}, "notes_on_the_results": {"notes": ["In 10²¹ V/m², Vzz comes out as −11.4 (asymmetry 0.88) at Pu. That isn't given as a value, since the f shell may be partly filled, and this calculation can't be relied on for which of its orbitals are filled.", "By Löwdin's projections, In's p orbital along the axis of Vzz holds 0.55 electrons, and the two across it 0.53 each on average. These counts move charge from anions to cations, so they compare only between sites with like neighbours, and to about 0.03 electron. In our tests an imbalance of under 0.2 electron followed the gradient poorly.", "At Na, Se1 and Se2, a coarser mesh of k-points may change the gradient by up to a quarter, or by 0.04 × 10²¹ V/m² where it is small.", "Where the asymmetry is near 1, Vzz's sign and axis say little.", "The remaining notes are on the crystal's structure and ground state.", "The ground state's moments on plutonium are the spins alone, without the orbital moments that spin–orbit coupling brings. The real moments on plutonium, and their order, may be quite different, or they may vanish.", "The magnetic order is undecided, since the lowest states are too close to rank with confidence.", "The ground state's Fermi level lies less than 0.1 eV below a gap of about 0.4 eV, with 1 hole between them for every 15 atoms. r²SCAN puts the filled 5f levels of plutonium too high and the empty ones too low, which can close a gap, and then makes its magnetic order unreliable.", "Spin–orbit coupling takes the ground state's density of states at the Fermi level from 0.57 to 0.76 per eV per atom. So large a change may come from a sharp peak, and is then unreliable."]}, "run_times": {"this_property": ["r²SCAN+rVV10 single point with electric field gradients, 2 runs (15 atoms, spin-polarised): 1.9 min (6×6×6 k-mesh) and 2.7 min (8×8×8 k-mesh) on 16 vCPUs (Intel Xeon).", "r²SCAN+rVV10 single point (15 atoms, 6×6×6 k-mesh, spin-polarised): 92 s on 16 vCPUs (Intel Xeon).", "Together these used 97 vCPU-minutes."]}}